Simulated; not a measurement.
{"formula": "MoP2O7", "space_group": "P2_1", "property": "refractive index and optical absorption", "method": {"name": "r²SCAN+U by independent particles, moved to HSE06's gap, without excitons, local fields, phonons or spin–orbit coupling", "program": "dft", "known_error": "We have no test on magnets, and in our tests on 54 other crystals with direct gaps over 1.2 eV, it missed the refractive index measured below the gap by 3% on average."}, "notes": ["In a magnet one shift for all transitions is crude, and those within an ion's own shell, which colour many such crystals, are missing.", "The onsets share the error of HSE06's gap. In our one test on a magnet of a 4d or 5d metal HSE06's gap was about 2 eV wider than the measured one, and in 44 magnetic insulators of 3d metals it missed by 0.7 eV on average.", "The remaining notes are on the crystal's structure and ground state.", "The gap in r²SCAN+U may be too narrow, but a U on Mo or W can also open a gap in a crystal that is really a metal.", "r²SCAN+U can choose the wrong magnetic order, or give one to a crystal that really has none."], "caution": "Some of these results are doubtful; see the notes after them.", "structure": {"cell": {"a": 4.915, "b": 8.325, "c": 7.037, "beta": 106.54}, "sites": [["Mo", "2a", 0.2193, 0, 0.2286], ["P", "2a", 0.237, 0.7367, 0.6118], ["P", "2a", 0.3846, 0.3108, 0.0025], ["O", "2a", -0.0091, 0.6802, 0.685], ["O", "2a", 0.1466, 0.4336, 0.9622], ["O", "2a", 0.1379, 0.8386, 0.4303], ["O", "2a", 0.2856, 0.1396, 0.0042], ["O", "2a", 0.4243, 0.854, 0.7795], ["O", "2a", 0.4258, 0.5948, 0.5901], ["O", "2a", 0.4336, 0.827, 0.1401]], "relaxed_in": "r²SCAN+U (U = 2.7 eV on Mo)", "starting_structure": "a calculated one from the Alexandria database"}, "values": {"refractive_index_at_long_wavelengths": 1.79, "electronic_permittivity": 3.2, "refractive_index_at_589_nm": 2.03, "refractive_index_at_589_nm_by_polarisation": {"at 7° from c": 1.85, "along b": 1.97, "nearly perpendicular to the bc plane": 2.24}, "birefringence_at_long_wavelengths": 0.119, "birefringence_at_589_nm": 0.389, "abbe_number": null, "onset_of_direct_absorption_at_1_per_μm_eV": 2.13, "onset_above_band_gap_eV": 0.11, "onset_of_direct_absorption_at_10_per_μm_eV": 2.26, "direct_absorption_at_589_nm_per_μm": 0.58, "efficiency_of_an_ideal_solar_cell_0.5_μm_thick_by_direct_absorption_percent": 13.6}, "ground_state": {"method": "r²SCAN+U", "program": "dft", "energy_above_hull_meV_per_atom": 0, "magnetic_order": "ferromagnetic"}, "notes_on_the_results": {"notes": ["Every transition is moved up by 0.31 eV, which makes the least direct gap 2.04 eV, as in HSE06. The band gap in HSE06 is 2.01 eV, and without phonons nothing is absorbed between the two.", "The transition across r²SCAN+U's least direct gap, at Γ, is forbidden or nearly so: its Kane energy 2|p|²/m is under 0.01 eV. The first transition at that point whose mean Kane energy is 1 eV or more lies 1.86 eV higher.", "The polarisations' onsets lie close together: their spread, from where one reaches 1 per μm to where all do, is 0.08 eV.", "Up to 9 eV, the mean ε₂, smoothed by 0.1 eV, has 5 peaks, of which the lowest in energy and the most prominent are 1.3 at 2.3 eV, 1.5 at 3.9 eV, 1.6 at 5.0 eV and 1.8 at 8.2 eV.", "Light of 589 nm lies above the direct gap, so the index there is the real part of a complex one, which we haven't tested and which can change fast with the wavelength. The mean index doesn't rise from 656 nm to 486, where it is 1.89 and 1.69, so it has no Abbe number.", "Sunlight (AM1.5G) offers 14.4 mA/cm² above the band gap of 2.01 eV, of which a film 500 nm thick on a mirror, with no reflection at its front, absorbs 8.7. With only the radiative loss of a perfect absorber with that gap, a film's efficiency would be 13.6%.", "HSE06 can hold up moments and open a false gap in a compound of a 4d or 5d metal that is really a metal, as many ruthenates and molybdates are."]}, "run_times": {"this_property": ["HSE06 single point with band energies, 2 runs (20 atoms, 36 k-points, bands at 9 k-points, spin-polarised): 70 s to 3.0 min each on 16 vCPUs.", "PBEsol+U single point, 2 runs (20 atoms, 12 k-points, spin-polarised): 12 to 14 s each on 4 vCPUs (AMD EPYC).", "PBEsol+U search for the lowest filling of the orbitals (20 atoms, 12 k-points, spin-polarised, light settings): 62 s on 4 vCPUs (AMD EPYC).", "r²SCAN+U single point with independent-particle optics (20 atoms, 160 k-points, 80-point k-mesh for the optics, 138 bands, k·p interpolation between the k-points, spin-polarised): 94 s on 16 vCPUs (Intel Xeon).", "r²SCAN+U single point with independent-particle optics (20 atoms, 160 k-points, 1 k-point for the optics, 39 empty bands, spin-polarised): 46 s on 16 vCPUs (AMD EPYC).", "Together these used 1.8 vCPU-hours."]}}